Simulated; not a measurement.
{"material": "amorphous Hf₀.₅Sc₀.₅O₁.₀₇N₀.₄₆ on GaN", "family": "amorphous insulators on GaN and silicon carbide", "design": {"channel": "GaN", "host": "Sc", "guest": "Hf", "share": 0.5, "nitrogen": 0.3}, "what": "one periodic stack of amorphous Hf₀.₅Sc₀.₅O₁.₀₇N₀.₄₆ and GaN(0001), with two interfaces", "formula": "Ga120Hf22Sc22H18N142O53", "method": "Quenched from the melt with the learned potential PET-MAD, and partly relaxed in r²SCAN with the channel's inner planes held. The barriers use this stack's line-up, HSE06 edges for the channel, and dielectric-dependent PBE0 edges for the vibrating glass. The channel is two mirrored halves, whose backs are capped with hydrogen and face each other across a gap.", "check_against_measurements": {"summary": "Barriers for holes were compared with 18 photoemission values from three groups, mostly of simple oxides on GaN. A change of insulator within one group's values was 0.63 eV off, against 1.03 eV for predicting no change, but among the metal oxides alone it was hardly better than predicting no change. Barriers for electrons failed the same check (1.6 eV off, no better than no change), and oxynitrides, the interface's own dipole and the other properties are unchecked.", "properties": {"barrier for holes": {"bar": "missed, with an error in a change of 0.63 eV, where 0.5 was allowed and predicting no change gives 1.03", "least_change_taken_as_resolved": "0.65 eV"}}, "failed": {"barrier for electrons": "an error in a change of 1.63 eV, against a bar of 0.50 and 1.60 for predicting no change"}}, "known_limit": "Against 12 measured cases on GaN and SiC, ten of this method's conduction edges were within about 0.8 eV, as often high as low. MgO's was about 3 eV too low, and that of an oxide of Al and Ti 1.5 eV too high. So a change in the barrier for electrons between insulators was no better than predicting none.", "caveats": ["By our own rule, a cell is partly crystallised if its cations' strongest Bragg peak is over half a perfect crystal's. Glassy ones have 0.15 to 0.4 of it, and some lie between.", "The hybrid's gaps of these glasses can miss those of real films by about 2 eV either way. Silica's is 9.9 eV against a measured 8.9 (Afanas'ev and Stesmans, 2000), and MgO's barriers on GaN are 2.3 eV for holes and 0.1 for electrons, against a measured 1.2 and 2.8 (Supardan and colleagues, 2019)."], "against_photoemission": "This very pair wasn't compared. In the check's HfO₂ on GaN, the barrier for holes is 0.31 eV above the median of 2 series of measurements (whose values span 1.3 eV). Nitrogen moves the valence edge, and this design may miss by another amount.", "quench_ps": 13.8, "partly_crystallised": false, "strongest_bragg_peak_of_the_cations": 0.442, "barriers_ev": {"electrons": 1.536, "holes": -0.537}, "r2scan_gap_at_one_k_point_ev": 1.623, "largest_force_left_ev_angstrom": 0.048, "structure_from_learned_potential": {"lattice_angstrom": [[9.567, 5.524, 0.0], [-9.567, 5.524, 0.0], [0.0, 0.0, 44.371]], "sites_fractional": [["Ga", 0.0049, 0.5056, 0.6324], ["Ga", 0.1697, 0.8372, 0.6317], ["Ga", 0.0026, 0.0026, 0.6332], ["Ga", 0.1693, 0.3372, 0.6333], ["Ga", 0.3354, 0.6678, 0.6302], ["Ga", 0.3372, 0.1713, 0.6325], ["Ga", 0.5032, 0.5049, 0.6313], ["Ga", 0.6718, 0.8421, 0.6335], ["Ga", 0.5093, 0.0111, 0.6297], ["Ga", 0.6712, 0.34, 0.6331], ["Ga", 0.8373, 0.6726, 0.6318], ["Ga", 0.8391, 0.1734, 0.633], ["N", 0.1701, 0.6708, 0.6171], ["N", 0.3386, 0.0061, 0.6176], ["N", 0.1689, 0.1691, 0.6186], ["N", 0.3364, 0.5019, 0.6175], ["N", 0.504, 0.8391, 0.618], ["N", 0.5044, 0.3383, 0.6183], ["N", 0.6698, 0.6723, 0.6183], ["N", 0.839, 0.0074, 0.6184], ["N", 0.6754, 0.1766, 0.6181], ["N", 0.8355, 0.5054, 0.6181], ["N", 0.0026, 0.8376, 0.618], ["N", 0.0034, 0.3369, 0.6177], ["Ga", 0.1665, 0.6668, 0.5734], ["Ga", 0.3336, 0.0008, 0.5735], ["Ga", 0.1665, 0.1669, 0.5742], ["Ga", 0.3333, 0.4995, 0.5734], ["Ga", 0.5009, 0.8337, 0.5736], ["Ga", 0.5007, 0.3337, 0.5738], ["Ga", 0.6672, 0.6675, 0.5739], ["Ga", 0.8344, 0.0012, 0.5741], ["Ga", 0.6687, 0.1687, 0.5735], ["Ga", 0.8337, 0.5007, 0.5739], ["Ga", 0.0002, 0.8341, 0.5737], ["Ga", 0.0004, 0.3335, 0.574], ["N", 0.0, 0.5, 0.5594], ["N", 0.1667, 0.8333, 0.5594], ["N", 0.0, 0.0, 0.5594], ["N", 0.1667, 0.3333, 0.5594], ["N", 0.3333, 0.6667, 0.5594], ["N", 0.3333, 0.1667, 0.5594], ["N", 0.5, 0.5, 0.5594], ["N", 0.6667, 0.8333, 0.5594], ["N", 0.5, 0.0, 0.5594], ["N", 0.6667, 0.3333, 0.5594], ["N", 0.8333, 0.6667, 0.5594], ["N", 0.8333, 0.1667, 0.5594], ["Ga", 0.0, 0.5, 0.5153], ["Ga", 0.1667, 0.8333, 0.5153], ["Ga", 0.0, 0.0, 0.5153], ["Ga", 0.1667, 0.3333, 0.5153], ["Ga", 0.3333, 0.6667, 0.5153], ["Ga", 0.3333, 0.1667, 0.5153], ["Ga", 0.5, 0.5, 0.5153], ["Ga", 0.6667, 0.8333, 0.5153], ["Ga", 0.5, 0.0, 0.5153], ["Ga", 0.6667, 0.3333, 0.5153], ["Ga", 0.8333, 0.6667, 0.5153], ["Ga", 0.8333, 0.1667, 0.5153], ["N", 0.1667, 0.6667, 0.5009], ["N", 0.3333, 1.0, 0.5009], ["N", 0.1667, 0.1667, 0.5009], ["N", 0.3333, 0.5, 0.5009], ["N", 0.5, 0.8333, 0.5009], ["N", 0.5, 0.3333, 0.5009], ["N", 0.6667, 0.6667, 0.5009], ["N", 0.8333, 1.0, 0.5009], ["N", 0.6667, 0.1667, 0.5009], ["N", 0.8333, 0.5, 0.5009], ["N", 0.0, 0.8333, 0.5009], ["N", 1.0, 0.3333, 0.5009], ["Ga", 0.1667, 0.6667, 0.4567], ["Ga", 0.3333, 1.0, 0.4567], ["Ga", 0.1667, 0.1667, 0.4567], ["Ga", 0.3333, 0.5, 0.4567], ["Ga", 0.5, 0.8333, 0.4567], ["Ga", 0.5, 0.3333, 0.4567], ["Ga", 0.6667, 0.6667, 0.4567], ["Ga", 0.8333, 1.0, 0.4567], ["Ga", 0.6667, 0.1667, 0.4567], ["Ga", 0.8333, 0.5, 0.4567], ["Ga", 0.0, 0.8333, 0.4567], ["Ga", 1.0, 0.3333, 0.4567], ["N", 0.0, 0.5, 0.4423], ["N", 0.1667, 0.8333, 0.4423], ["N", 0.0, 0.0, 0.4423], ["N", 0.1667, 0.3333, 0.4423], ["N", 0.3333, 0.6667, 0.4423], ["N", 0.3333, 0.1667, 0.4423], ["N", 0.5, 0.5, 0.4423], ["N", 0.6667, 0.8333, 0.4423], ["N", 0.5, 0.0, 0.4423], ["N", 0.6667, 0.3333, 0.4423], ["N", 0.8333, 0.6667, 0.4423], ["N", 0.8333, 0.1667, 0.4423], ["Ga", 0.0, 0.5, 0.3982], ["Ga", 0.1667, 0.8333, 0.3982], ["Ga", 0.0, 0.0, 0.3982], ["Ga", 0.1667, 0.3333, 0.3982], ["Ga", 0.3333, 0.6667, 0.3982], ["Ga", 0.3333, 0.1667, 0.3982], ["Ga", 0.5, 0.5, 0.3982], ["Ga", 0.6667, 0.8333, 0.3982], ["Ga", 0.5, 0.0, 0.3982], ["Ga", 0.6667, 0.3333, 0.3982], ["Ga", 0.8333, 0.6667, 0.3982], ["Ga", 0.8333, 0.1667, 0.3982], ["N", 0.1667, 0.6667, 0.3838], ["N", 0.3333, 1.0, 0.3838], ["N", 0.1667, 0.1667, 0.3838], ["N", 0.3333, 0.5, 0.3838], ["N", 0.5, 0.8333, 0.3838], ["N", 0.5, 0.3333, 0.3838], ["N", 0.6667, 0.6667, 0.3838], ["N", 0.8333, 1.0, 0.3838], ["N", 0.6667, 0.1667, 0.3838], ["N", 0.8333, 0.5, 0.3838], ["N", 0.0, 0.8333, 0.3838], ["N", 1.0, 0.3333, 0.3838], ["H", 0.3333, 1.0, 0.3608], ["H", 0.1667, 0.1667, 0.3608], ["H", 0.3333, 0.5, 0.3608], ["H", 0.5, 0.8333, 0.3608], ["H", 0.6667, 0.6667, 0.3608], ["H", 0.6667, 0.1667, 0.3608], ["H", 0.8333, 0.5, 0.3608], ["H", 0.0, 0.8333, 0.3608], ["H", 1.0, 0.3333, 0.3608], ["Ga", 0.9966, 0.4956, 0.9983], ["Ga", 0.1637, 0.8281, 0.0035], ["Ga", 0.9984, 0.9995, 0.0011], ["Ga", 0.1613, 0.3291, 0.9988], ["Ga", 0.33, 0.6634, 0.0022], ["Ga", 0.331, 0.167, 0.0013], ["Ga", 0.4981, 0.498, 0.9992], ["Ga", 0.6651, 0.8301, 0.0008], ["Ga", 0.5008, 0.9981, 0.0022], ["Ga", 0.6645, 0.331, 0.9991], ["Ga", 0.8283, 0.6613, 0.0007], ["Ga", 0.8315, 0.1652, 0.9993], ["N", 0.1623, 0.6612, 0.0156], ["N", 0.3325, 0.9993, 0.0145], ["N", 0.1644, 0.1648, 0.0148], ["N", 0.3302, 0.4949, 0.0135], ["N", 0.4996, 0.831, 0.0152], ["N", 0.4992, 0.3323, 0.014], ["N", 0.6636, 0.6639, 0.0146], ["N", 0.8309, 0.9983, 0.0141], ["N", 0.6663, 0.1666, 0.0143], ["N", 0.8302, 0.4963, 0.014], ["N", 0.9956, 0.8304, 0.0145], ["N", 0.9967, 0.3301, 0.0142], ["Ga", 0.1655, 0.6649, 0.0592], ["Ga", 0.3336, 0.0003, 0.0591], ["Ga", 0.1665, 0.167, 0.0588], ["Ga", 0.3329, 0.4985, 0.0583], ["Ga", 0.5003, 0.833, 0.0592], ["Ga", 0.5007, 0.3337, 0.0584], ["Ga", 0.6662, 0.6662, 0.0587], ["Ga", 0.833, 0.0002, 0.0586], ["Ga", 0.6675, 0.1676, 0.0586], ["Ga", 0.8334, 0.4993, 0.0582], ["Ga", 0.9989, 0.8329, 0.059], ["Ga", 0.9998, 0.3332, 0.0581], ["N", 0.0, 0.5, 0.073], ["N", 0.1667, 0.8333, 0.073], ["N", 0.0, 0.0, 0.073], ["N", 0.1667, 0.3333, 0.073], ["N", 0.3333, 0.6667, 0.073], ["N", 0.3333, 0.1667, 0.073], ["N", 0.5, 0.5, 0.073], ["N", 0.6667, 0.8333, 0.073], ["N", 0.5, 0.0, 0.073], ["N", 0.6667, 0.3333, 0.073], ["N", 0.8333, 0.6667, 0.073], ["N", 0.8333, 0.1667, 0.073], ["Ga", 0.0, 0.5, 0.1171], ["Ga", 0.1667, 0.8333, 0.1171], ["Ga", 0.0, 0.0, 0.1171], ["Ga", 0.1667, 0.3333, 0.1171], ["Ga", 0.3333, 0.6667, 0.1171], ["Ga", 0.3333, 0.1667, 0.1171], ["Ga", 0.5, 0.5, 0.1171], ["Ga", 0.6667, 0.8333, 0.1171], ["Ga", 0.5, 0.0, 0.1171], ["Ga", 0.6667, 0.3333, 0.1171], ["Ga", 0.8333, 0.6667, 0.1171], ["Ga", 0.8333, 0.1667, 0.1171], ["N", 0.1667, 0.6667, 0.1315], ["N", 0.3333, 1.0, 0.1315], ["N", 0.1667, 0.1667, 0.1315], ["N", 0.3333, 0.5, 0.1315], ["N", 0.5, 0.8333, 0.1315], ["N", 0.5, 0.3333, 0.1315], ["N", 0.6667, 0.6667, 0.1315], ["N", 0.8333, 1.0, 0.1315], ["N", 0.6667, 0.1667, 0.1315], ["N", 0.8333, 0.5, 0.1315], ["N", 0.0, 0.8333, 0.1315], ["N", 1.0, 0.3333, 0.1315], ["Ga", 0.1667, 0.6667, 0.1756], ["Ga", 0.3333, 1.0, 0.1756], ["Ga", 0.1667, 0.1667, 0.1756], ["Ga", 0.3333, 0.5, 0.1756], ["Ga", 0.5, 0.8333, 0.1756], ["Ga", 0.5, 0.3333, 0.1756], ["Ga", 0.6667, 0.6667, 0.1756], ["Ga", 0.8333, 1.0, 0.1756], ["Ga", 0.6667, 0.1667, 0.1756], ["Ga", 0.8333, 0.5, 0.1756], ["Ga", 0.0, 0.8333, 0.1756], ["Ga", 1.0, 0.3333, 0.1756], ["N", 0.0, 0.5, 0.19], ["N", 0.1667, 0.8333, 0.19], ["N", 0.0, 0.0, 0.19], ["N", 0.1667, 0.3333, 0.19], ["N", 0.3333, 0.6667, 0.19], ["N", 0.3333, 0.1667, 0.19], ["N", 0.5, 0.5, 0.19], ["N", 0.6667, 0.8333, 0.19], ["N", 0.5, 0.0, 0.19], ["N", 0.6667, 0.3333, 0.19], ["N", 0.8333, 0.6667, 0.19], ["N", 0.8333, 0.1667, 0.19], ["Ga", 0.0, 0.5, 0.2341], ["Ga", 0.1667, 0.8333, 0.2341], ["Ga", 0.0, 0.0, 0.2341], ["Ga", 0.1667, 0.3333, 0.2341], ["Ga", 0.3333, 0.6667, 0.2341], ["Ga", 0.3333, 0.1667, 0.2341], ["Ga", 0.5, 0.5, 0.2341], ["Ga", 0.6667, 0.8333, 0.2341], ["Ga", 0.5, 0.0, 0.2341], ["Ga", 0.6667, 0.3333, 0.2341], ["Ga", 0.8333, 0.6667, 0.2341], ["Ga", 0.8333, 0.1667, 0.2341], ["N", 0.1667, 0.6667, 0.2486], ["N", 0.3333, 1.0, 0.2486], ["N", 0.1667, 0.1667, 0.2486], ["N", 0.3333, 0.5, 0.2486], ["N", 0.5, 0.8333, 0.2486], ["N", 0.5, 0.3333, 0.2486], ["N", 0.6667, 0.6667, 0.2486], ["N", 0.8333, 1.0, 0.2486], ["N", 0.6667, 0.1667, 0.2486], ["N", 0.8333, 0.5, 0.2486], ["N", 0.0, 0.8333, 0.2486], ["N", 1.0, 0.3333, 0.2486], ["H", 0.3333, 1.0, 0.2715], ["H", 0.1667, 0.1667, 0.2715], ["H", 0.3333, 0.5, 0.2715], ["H", 0.5, 0.8333, 0.2715], ["H", 0.6667, 0.6667, 0.2715], ["H", 0.6667, 0.1667, 0.2715], ["H", 0.8333, 0.5, 0.2715], ["H", 0.0, 0.8333, 0.2715], ["H", 1.0, 0.3333, 0.2715], ["O", 0.6526, 0.9841, 0.9091], ["Hf", 0.0362, 0.8393, 0.7022], ["N", 0.1579, 0.001, 0.7307], ["Hf", 0.9543, 0.1302, 0.8592], ["N", 0.1477, 0.2933, 0.847], ["O", 0.0064, 0.6667, 0.7272], ["O", 0.8707, 0.013, 0.7914], ["N", 0.2638, 0.4337, 0.7959], ["O", 0.5139, 0.6826, 0.7249], ["O", 0.0032, 0.6785, 0.9084], ["N", 0.169, 0.3436, 0.6758], ["N", 0.168, 0.9863, 0.9083], ["O", 0.3626, 0.154, 0.8456], ["O", 0.5019, 0.9936, 0.9596], ["Hf", 0.355, 0.8419, 0.8132], ["O", 0.9961, 0.9961, 0.9583], ["O", 0.4815, 0.9905, 0.8505], ["Sc", 0.177, 0.1715, 0.698], ["N", 0.6948, 0.0316, 0.7337], ["Hf", 0.5428, 0.8422, 0.7539], ["O", 0.8225, 0.6602, 0.958], ["O", 0.1643, 0.165, 0.7824], ["O", 0.8401, 0.8232, 0.9106], ["O", 0.6484, 0.3444, 0.8437], ["O", 0.4818, 0.148, 0.9108], ["Sc", 0.0034, 0.6907, 0.8093], ["Hf", 0.3214, 0.2884, 0.8148], ["O", 0.8076, 0.5398, 0.7837], ["N", 0.1697, 0.8305, 0.8498], ["Sc", 0.7922, 0.1347, 0.7897], ["O", 0.5227, 0.0266, 0.673], ["O", 0.6631, 0.5106, 0.7284], ["Hf", 0.0697, 0.3986, 0.818], ["Sc", 0.4982, 0.3405, 0.6994], ["O", 0.8489, 0.6804, 0.8421], ["N", 0.4203, 0.1846, 0.7885], ["Sc", 0.1641, 0.6565, 0.9348], ["O", 0.3232, 0.3171, 0.9087], ["N", 0.1664, 0.5089, 0.9032], ["Hf", 0.6698, 0.6916, 0.6974], ["O", 0.0192, 0.1631, 0.7267], ["O", 0.5163, 0.2006, 0.7293], ["O", 0.8151, 0.1485, 0.9569], ["O", 0.0384, 0.5404, 0.8401], ["Sc", 0.8343, 0.0073, 0.703], ["O", 0.8294, 0.3447, 0.7232], ["Sc", 0.9926, 0.8186, 0.8716], ["Hf", 0.5459, 0.1694, 0.8212], ["Hf", 0.3168, 0.9974, 0.8736], ["O", 0.6381, 0.7623, 0.7822], ["N", 0.99, 0.4928, 0.674], ["Hf", 0.3552, 0.8502, 0.6874], ["O", 0.1348, 0.2974, 0.9578], ["O", 0.7016, 0.268, 0.786], ["O", 0.9211, 0.8093, 0.7879], ["O", 0.3332, 0.6817, 0.9609], ["O", 0.6607, 0.8215, 0.9579], ["O", 0.8818, 0.2297, 0.8316], ["Hf", 0.6572, 0.1566, 0.707], ["O", 0.6643, 0.341, 0.6763], ["Sc", 0.8467, 0.5117, 0.6975], ["N", 0.9901, 0.1537, 0.9058], ["Sc", 0.3262, 0.9931, 0.939], ["Sc", 0.8292, 0.9933, 0.9309], ["N", 0.3366, 0.8392, 0.9078], ["Sc", 0.4502, 0.6136, 0.8068], ["Sc", 0.5867, 0.3548, 0.7677], ["N", 0.9791, 0.3052, 0.7763], ["N", 0.2127, 0.8522, 0.7831], ["O", 0.3463, 0.1952, 0.6741], ["O", 0.6163, 0.7053, 0.8423], ["N", 0.6935, 0.8531, 0.6752], ["Sc", 0.3351, 0.514, 0.6997], ["Hf", 0.5574, 0.8307, 0.8653], ["N", 0.8284, 0.3236, 0.9081], ["Sc", 0.8046, 0.8539, 0.821], ["Hf", 0.1581, 0.1582, 0.9284], ["Hf", 0.6392, 0.5149, 0.8381], ["O", 0.063, 0.5688, 0.7848], ["N", 0.1821, 0.8469, 0.6742], ["Hf", 0.3258, 0.0271, 0.7548], ["O", 0.3419, 0.6728, 0.6729], ["N", 0.3729, 0.8782, 0.7317], ["Hf", 0.4797, 0.8223, 0.9334], ["O", 0.8326, 0.1739, 0.6778], ["O", 0.1712, 0.4925, 0.7288], ["Sc", 0.2857, 0.4308, 0.8778], ["O", 0.5302, 0.705, 0.9041], ["O", 0.0087, 0.9968, 0.6766], ["N", 0.3647, 0.6994, 0.8441], ["N", 0.3654, 0.7158, 0.7799], ["Sc", 0.4927, 0.3315, 0.9296], ["O", 0.3279, 0.3447, 0.725], ["O", 0.435, 0.4391, 0.8505], ["Sc", 0.7438, 0.6649, 0.7648], ["Hf", 0.6601, 0.6569, 0.9294], ["Sc", 0.0039, 0.9924, 0.7641], ["Hf", 0.6679, 0.1675, 0.9275], ["Sc", 0.8364, 0.4925, 0.9276], ["O", 0.8348, 0.8272, 0.7278], ["Hf", 0.2022, 0.6978, 0.754], ["O", 0.8404, 0.678, 0.676], ["O", 0.6578, 0.498, 0.9079], ["O", 0.9796, 0.9679, 0.8492], ["Sc", 0.0006, 0.8262, 0.9372], ["Sc", 0.1812, 0.6576, 0.8693], ["O", 0.5184, 0.5016, 0.9575], ["Hf", 0.011, 0.355, 0.6972], ["O", 0.5473, 0.989, 0.7948], ["O", 0.5088, 0.5147, 0.6753], ["N", 0.9965, 0.4907, 0.9562], ["O", 0.6567, 0.3201, 0.9563], ["Hf", 0.162, 0.3266, 0.7588], ["N", 0.5445, 0.4778, 0.7968], ["O", 0.3253, 0.1675, 0.9587], ["Hf", 0.0096, 0.3452, 0.9268], ["O", 0.7426, 0.9703, 0.8495], ["O", 0.1621, 0.8272, 0.9613], ["Sc", 0.8855, 0.4231, 0.7658]]}, "structure_after_r2scan": {"lattice_angstrom": [[9.567, 5.524, 0.0], [-9.567, 5.524, 0.0], [0.0, 0.0, 44.371]], "sites_fractional": [["Ga", 0.0026, 0.5033, 0.6327], ["Ga", 0.1689, 0.8357, 0.6317], ["Ga", 0.0016, 0.0009, 0.6331], ["Ga", 0.1684, 0.3356, 0.6334], ["Ga", 0.3338, 0.6658, 0.6306], ["Ga", 0.336, 0.1698, 0.6325], ["Ga", 0.5021, 0.5032, 0.6319], ["Ga", 0.6708, 0.8393, 0.6335], ["Ga", 0.5073, 0.0094, 0.6298], ["Ga", 0.6699, 0.3385, 0.6335], ["Ga", 0.8358, 0.6703, 0.6323], ["Ga", 0.8373, 0.1709, 0.633], ["N", 0.1688, 0.6685, 0.617], ["N", 0.3377, 0.0053, 0.6173], ["N", 0.1681, 0.1675, 0.6183], ["N", 0.3361, 0.5011, 0.6176], ["N", 0.5023, 0.8375, 0.618], ["N", 0.5035, 0.3371, 0.6183], ["N", 0.6687, 0.6696, 0.6181], ["N", 0.838, 0.0058, 0.6182], ["N", 0.6738, 0.1749, 0.618], ["N", 0.8339, 0.5036, 0.6181], ["N", 0.0011, 0.8355, 0.6179], ["N", 0.0019, 0.3349, 0.6176], ["Ga", 0.1664, 0.6665, 0.5737], ["Ga", 0.3335, 0.0009, 0.5737], ["Ga", 0.1665, 0.1668, 0.5744], ["Ga", 0.3333, 0.4995, 0.5737], ["Ga", 0.5006, 0.8336, 0.5739], ["Ga", 0.5007, 0.3338, 0.5742], ["Ga", 0.6671, 0.6671, 0.5742], ["Ga", 0.8344, 0.0012, 0.5743], ["Ga", 0.6687, 0.1687, 0.5738], ["Ga", 0.8334, 0.5005, 0.5742], ["Ga", 0.9999, 0.8337, 0.5739], ["Ga", 0.0003, 0.3334, 0.5742], ["N", 0.0, 0.5, 0.5594], ["N", 0.1667, 0.8333, 0.5594], ["N", 0.0, 0.0, 0.5594], ["N", 0.1667, 0.3333, 0.5594], ["N", 0.3333, 0.6667, 0.5594], ["N", 0.3333, 0.1667, 0.5594], ["N", 0.5, 0.5, 0.5594], ["N", 0.6667, 0.8333, 0.5594], ["N", 0.5, 0.0, 0.5594], ["N", 0.6667, 0.3333, 0.5594], ["N", 0.8333, 0.6667, 0.5594], ["N", 0.8333, 0.1667, 0.5594], ["Ga", 0.0, 0.5, 0.5153], ["Ga", 0.1667, 0.8333, 0.5153], ["Ga", 0.0, 0.0, 0.5153], ["Ga", 0.1667, 0.3333, 0.5153], ["Ga", 0.3333, 0.6667, 0.5153], ["Ga", 0.3333, 0.1667, 0.5153], ["Ga", 0.5, 0.5, 0.5153], ["Ga", 0.6667, 0.8333, 0.5153], ["Ga", 0.5, 0.0, 0.5153], ["Ga", 0.6667, 0.3333, 0.5153], ["Ga", 0.8333, 0.6667, 0.5153], ["Ga", 0.8333, 0.1667, 0.5153], ["N", 0.1667, 0.6667, 0.5009], ["N", 0.3333, 1.0, 0.5009], ["N", 0.1667, 0.1667, 0.5009], ["N", 0.3333, 0.5, 0.5009], ["N", 0.5, 0.8333, 0.5009], ["N", 0.5, 0.3333, 0.5009], ["N", 0.6667, 0.6667, 0.5009], ["N", 0.8333, 1.0, 0.5009], ["N", 0.6667, 0.1667, 0.5009], ["N", 0.8333, 0.5, 0.5009], ["N", 0.0, 0.8333, 0.5009], ["N", 1.0, 0.3333, 0.5009], ["Ga", 0.1667, 0.6667, 0.4567], ["Ga", 0.3333, 1.0, 0.4567], ["Ga", 0.1667, 0.1667, 0.4567], ["Ga", 0.3333, 0.5, 0.4567], ["Ga", 0.5, 0.8333, 0.4567], ["Ga", 0.5, 0.3333, 0.4567], ["Ga", 0.6667, 0.6667, 0.4567], ["Ga", 0.8333, 1.0, 0.4567], ["Ga", 0.6667, 0.1667, 0.4567], ["Ga", 0.8333, 0.5, 0.4567], ["Ga", 0.0, 0.8333, 0.4567], ["Ga", 1.0, 0.3333, 0.4567], ["N", 0.0, 0.5, 0.4423], ["N", 0.1667, 0.8333, 0.4423], ["N", 0.0, 0.0, 0.4423], ["N", 0.1667, 0.3333, 0.4423], ["N", 0.3333, 0.6667, 0.4423], ["N", 0.3333, 0.1667, 0.4423], ["N", 0.5, 0.5, 0.4423], ["N", 0.6667, 0.8333, 0.4423], ["N", 0.5, 0.0, 0.4423], ["N", 0.6667, 0.3333, 0.4423], ["N", 0.8333, 0.6667, 0.4423], ["N", 0.8333, 0.1667, 0.4423], ["Ga", 0.0, 0.5, 0.3982], ["Ga", 0.1667, 0.8333, 0.3982], ["Ga", 0.0, 0.0, 0.3982], ["Ga", 0.1667, 0.3333, 0.3982], ["Ga", 0.3333, 0.6667, 0.3982], ["Ga", 0.3333, 0.1667, 0.3982], ["Ga", 0.5, 0.5, 0.3982], ["Ga", 0.6667, 0.8333, 0.3982], ["Ga", 0.5, 0.0, 0.3982], ["Ga", 0.6667, 0.3333, 0.3982], ["Ga", 0.8333, 0.6667, 0.3982], ["Ga", 0.8333, 0.1667, 0.3982], ["N", 0.1667, 0.6667, 0.3838], ["N", 0.3333, 1.0, 0.3838], ["N", 0.1667, 0.1667, 0.3838], ["N", 0.3333, 0.5, 0.3838], ["N", 0.5, 0.8333, 0.3838], ["N", 0.5, 0.3333, 0.3838], ["N", 0.6667, 0.6667, 0.3838], ["N", 0.8333, 1.0, 0.3838], ["N", 0.6667, 0.1667, 0.3838], ["N", 0.8333, 0.5, 0.3838], ["N", 0.0, 0.8333, 0.3838], ["N", 1.0, 0.3333, 0.3838], ["H", 0.3333, 1.0, 0.3608], ["H", 0.1667, 0.1667, 0.3608], ["H", 0.3333, 0.5, 0.3608], ["H", 0.5, 0.8333, 0.3608], ["H", 0.6667, 0.6667, 0.3608], ["H", 0.6667, 0.1667, 0.3608], ["H", 0.8333, 0.5, 0.3608], ["H", 0.0, 0.8333, 0.3608], ["H", 1.0, 0.3333, 0.3608], ["Ga", 0.996, 0.4949, 0.998], ["Ga", 0.1632, 0.8274, 0.0031], ["Ga", 0.9984, 0.9988, 0.0009], ["Ga", 0.1606, 0.3283, 0.9988], ["Ga", 0.3296, 0.6627, 0.0019], ["Ga", 0.3308, 0.1668, 0.0011], ["Ga", 0.498, 0.4974, 0.9991], ["Ga", 0.6645, 0.8292, 0.0007], ["Ga", 0.5005, 0.9973, 0.0018], ["Ga", 0.6645, 0.3307, 0.9987], ["Ga", 0.8281, 0.6607, 0.0002], ["Ga", 0.8309, 0.1646, 0.9992], ["N", 0.1624, 0.6609, 0.0155], ["N", 0.3324, 0.9987, 0.0145], ["N", 0.1642, 0.1643, 0.0149], ["N", 0.3301, 0.4944, 0.0136], ["N", 0.4992, 0.8303, 0.0152], ["N", 0.4993, 0.3318, 0.0141], ["N", 0.6636, 0.6633, 0.0146], ["N", 0.8307, 0.9977, 0.0141], ["N", 0.6657, 0.166, 0.0143], ["N", 0.8297, 0.4959, 0.014], ["N", 0.9954, 0.8298, 0.0146], ["N", 0.9962, 0.3293, 0.0143], ["Ga", 0.1655, 0.6649, 0.059], ["Ga", 0.3336, 0.0004, 0.0588], ["Ga", 0.1663, 0.1669, 0.0586], ["Ga", 0.3328, 0.4985, 0.058], ["Ga", 0.5001, 0.8329, 0.059], ["Ga", 0.5007, 0.3337, 0.0582], ["Ga", 0.6663, 0.666, 0.0585], ["Ga", 0.833, 0.0002, 0.0583], ["Ga", 0.6674, 0.1676, 0.0583], ["Ga", 0.8332, 0.4993, 0.058], ["Ga", 0.9987, 0.8327, 0.0587], ["Ga", 0.9996, 0.3331, 0.058], ["N", 0.0, 0.5, 0.073], ["N", 0.1667, 0.8333, 0.073], ["N", 0.0, 0.0, 0.073], ["N", 0.1667, 0.3333, 0.073], ["N", 0.3333, 0.6667, 0.073], ["N", 0.3333, 0.1667, 0.073], ["N", 0.5, 0.5, 0.073], ["N", 0.6667, 0.8333, 0.073], ["N", 0.5, 0.0, 0.073], ["N", 0.6667, 0.3333, 0.073], ["N", 0.8333, 0.6667, 0.073], ["N", 0.8333, 0.1667, 0.073], ["Ga", 0.0, 0.5, 0.1171], ["Ga", 0.1667, 0.8333, 0.1171], ["Ga", 0.0, 0.0, 0.1171], ["Ga", 0.1667, 0.3333, 0.1171], ["Ga", 0.3333, 0.6667, 0.1171], ["Ga", 0.3333, 0.1667, 0.1171], ["Ga", 0.5, 0.5, 0.1171], ["Ga", 0.6667, 0.8333, 0.1171], ["Ga", 0.5, 0.0, 0.1171], ["Ga", 0.6667, 0.3333, 0.1171], ["Ga", 0.8333, 0.6667, 0.1171], ["Ga", 0.8333, 0.1667, 0.1171], ["N", 0.1667, 0.6667, 0.1315], ["N", 0.3333, 1.0, 0.1315], ["N", 0.1667, 0.1667, 0.1315], ["N", 0.3333, 0.5, 0.1315], ["N", 0.5, 0.8333, 0.1315], ["N", 0.5, 0.3333, 0.1315], ["N", 0.6667, 0.6667, 0.1315], ["N", 0.8333, 1.0, 0.1315], ["N", 0.6667, 0.1667, 0.1315], ["N", 0.8333, 0.5, 0.1315], ["N", 0.0, 0.8333, 0.1315], ["N", 1.0, 0.3333, 0.1315], ["Ga", 0.1667, 0.6667, 0.1756], ["Ga", 0.3333, 1.0, 0.1756], ["Ga", 0.1667, 0.1667, 0.1756], ["Ga", 0.3333, 0.5, 0.1756], ["Ga", 0.5, 0.8333, 0.1756], ["Ga", 0.5, 0.3333, 0.1756], ["Ga", 0.6667, 0.6667, 0.1756], ["Ga", 0.8333, 1.0, 0.1756], ["Ga", 0.6667, 0.1667, 0.1756], ["Ga", 0.8333, 0.5, 0.1756], ["Ga", 0.0, 0.8333, 0.1756], ["Ga", 1.0, 0.3333, 0.1756], ["N", 0.0, 0.5, 0.19], ["N", 0.1667, 0.8333, 0.19], ["N", 0.0, 0.0, 0.19], ["N", 0.1667, 0.3333, 0.19], ["N", 0.3333, 0.6667, 0.19], ["N", 0.3333, 0.1667, 0.19], ["N", 0.5, 0.5, 0.19], ["N", 0.6667, 0.8333, 0.19], ["N", 0.5, 0.0, 0.19], ["N", 0.6667, 0.3333, 0.19], ["N", 0.8333, 0.6667, 0.19], ["N", 0.8333, 0.1667, 0.19], ["Ga", 0.0, 0.5, 0.2341], ["Ga", 0.1667, 0.8333, 0.2341], ["Ga", 0.0, 0.0, 0.2341], ["Ga", 0.1667, 0.3333, 0.2341], ["Ga", 0.3333, 0.6667, 0.2341], ["Ga", 0.3333, 0.1667, 0.2341], ["Ga", 0.5, 0.5, 0.2341], ["Ga", 0.6667, 0.8333, 0.2341], ["Ga", 0.5, 0.0, 0.2341], ["Ga", 0.6667, 0.3333, 0.2341], ["Ga", 0.8333, 0.6667, 0.2341], ["Ga", 0.8333, 0.1667, 0.2341], ["N", 0.1667, 0.6667, 0.2486], ["N", 0.3333, 1.0, 0.2486], ["N", 0.1667, 0.1667, 0.2486], ["N", 0.3333, 0.5, 0.2486], ["N", 0.5, 0.8333, 0.2486], ["N", 0.5, 0.3333, 0.2486], ["N", 0.6667, 0.6667, 0.2486], ["N", 0.8333, 1.0, 0.2486], ["N", 0.6667, 0.1667, 0.2486], ["N", 0.8333, 0.5, 0.2486], ["N", 0.0, 0.8333, 0.2486], ["N", 1.0, 0.3333, 0.2486], ["H", 0.3333, 1.0, 0.2715], ["H", 0.1667, 0.1667, 0.2715], ["H", 0.3333, 0.5, 0.2715], ["H", 0.5, 0.8333, 0.2715], ["H", 0.6667, 0.6667, 0.2715], ["H", 0.6667, 0.1667, 0.2715], ["H", 0.8333, 0.5, 0.2715], ["H", 0.0, 0.8333, 0.2715], ["H", 1.0, 0.3333, 0.2715], ["O", 0.6535, 0.9824, 0.9087], ["Hf", 0.0366, 0.837, 0.7017], ["N", 0.1567, 0.9988, 0.7304], ["Hf", 0.9533, 0.1276, 0.8605], ["N", 0.1473, 0.2818, 0.8479], ["O", 0.0104, 0.6672, 0.726], ["O", 0.866, 0.0072, 0.7904], ["N", 0.2642, 0.4233, 0.796], ["O", 0.511, 0.68, 0.7249], ["O", 0.0014, 0.6758, 0.9083], ["N", 0.168, 0.3408, 0.6755], ["N", 0.1665, 0.9851, 0.9092], ["O", 0.3553, 0.1483, 0.8465], ["O", 0.501, 0.9917, 0.9596], ["Hf", 0.3476, 0.8323, 0.8129], ["O", 0.9952, 0.9946, 0.9586], ["O", 0.4746, 0.9839, 0.8505], ["Sc", 0.176, 0.1681, 0.6982], ["N", 0.6844, 0.0194, 0.7307], ["Hf", 0.5392, 0.84, 0.7549], ["O", 0.822, 0.6587, 0.958], ["O", 0.1555, 0.1525, 0.7829], ["O", 0.8377, 0.8215, 0.911], ["O", 0.6403, 0.3393, 0.843], ["O", 0.4812, 0.1476, 0.9112], ["Sc", 0.9968, 0.6798, 0.8077], ["Hf", 0.3, 0.2693, 0.8166], ["O", 0.8147, 0.5323, 0.7798], ["N", 0.1648, 0.828, 0.8501], ["Sc", 0.787, 0.124, 0.799], ["O", 0.5191, 0.0251, 0.6726], ["O", 0.6589, 0.5057, 0.7279], ["Hf", 0.075, 0.3999, 0.8186], ["Sc", 0.4962, 0.3372, 0.7004], ["O", 0.846, 0.6719, 0.8415], ["N", 0.4171, 0.1851, 0.7889], ["Sc", 0.1621, 0.6543, 0.935], ["O", 0.3233, 0.318, 0.9087], ["N", 0.1626, 0.5054, 0.9033], ["Hf", 0.668, 0.6877, 0.6982], ["O", 0.0153, 0.1617, 0.7259], ["O", 0.5138, 0.1958, 0.7297], ["O", 0.812, 0.1464, 0.9573], ["O", 0.0409, 0.5437, 0.8395], ["Sc", 0.8304, 0.003, 0.7028], ["O", 0.8294, 0.3384, 0.7233], ["Sc", 0.9853, 0.8085, 0.871], ["Hf", 0.5356, 0.1628, 0.8217], ["Hf", 0.3121, 0.9915, 0.874], ["O", 0.6349, 0.764, 0.7827], ["N", 0.9839, 0.4854, 0.6739], ["Hf", 0.3549, 0.848, 0.6877], ["O", 0.1326, 0.2956, 0.9582], ["O", 0.6977, 0.2553, 0.788], ["O", 0.9143, 0.8014, 0.788], ["O", 0.3323, 0.6796, 0.9608], ["O", 0.6594, 0.8197, 0.9583], ["O", 0.8903, 0.2409, 0.8361], ["Hf", 0.6544, 0.1535, 0.7068], ["O", 0.6623, 0.3394, 0.6762], ["Sc", 0.846, 0.5096, 0.6989], ["N", 0.9875, 0.1504, 0.9068], ["Sc", 0.3249, 0.9917, 0.9391], ["Sc", 0.8281, 0.9914, 0.9319], ["N", 0.3347, 0.8368, 0.9082], ["Sc", 0.4489, 0.6068, 0.8073], ["Sc", 0.5899, 0.3529, 0.7689], ["N", 0.9757, 0.2893, 0.7797], ["N", 0.2037, 0.8422, 0.7831], ["O", 0.3451, 0.1948, 0.6738], ["O", 0.6196, 0.707, 0.8442], ["N", 0.6928, 0.846, 0.6746], ["Sc", 0.3341, 0.5116, 0.7009], ["Hf", 0.5565, 0.8303, 0.8647], ["N", 0.8257, 0.3215, 0.908], ["Sc", 0.7995, 0.8494, 0.8203], ["Hf", 0.1586, 0.1584, 0.9286], ["Hf", 0.6363, 0.5128, 0.839], ["O", 0.0602, 0.5552, 0.7843], ["N", 0.1832, 0.8453, 0.6736], ["Hf", 0.3208, 0.0215, 0.7554], ["O", 0.3394, 0.669, 0.6731], ["N", 0.3638, 0.8708, 0.7318], ["Hf", 0.4783, 0.8196, 0.9332], ["O", 0.8306, 0.1687, 0.6769], ["O", 0.1654, 0.4825, 0.7293], ["Sc", 0.2875, 0.4324, 0.8778], ["O", 0.5281, 0.7025, 0.9043], ["O", 0.0102, 0.9952, 0.6757], ["N", 0.3625, 0.6926, 0.845], ["N", 0.3589, 0.7064, 0.7803], ["Sc", 0.4918, 0.3303, 0.9296], ["O", 0.3251, 0.3395, 0.7249], ["O", 0.4291, 0.4396, 0.8482], ["Sc", 0.7355, 0.6543, 0.7659], ["Hf", 0.6588, 0.6562, 0.9294], ["Sc", 0.9947, 0.9803, 0.7634], ["Hf", 0.6657, 0.1649, 0.9274], ["Sc", 0.8346, 0.4911, 0.9274], ["O", 0.8354, 0.8261, 0.7272], ["Hf", 0.1953, 0.6884, 0.7537], ["O", 0.839, 0.6726, 0.6757], ["O", 0.6558, 0.4977, 0.9076], ["O", 0.9654, 0.9586, 0.8504], ["Sc", 0.0002, 0.8257, 0.9368], ["Sc", 0.1779, 0.6558, 0.8697], ["O", 0.5185, 0.4999, 0.9577], ["Hf", 0.0086, 0.3488, 0.6971], ["O", 0.535, 0.9811, 0.7941], ["O", 0.5072, 0.5121, 0.6753], ["N", 0.994, 0.4887, 0.9562], ["O", 0.6564, 0.3195, 0.9562], ["Hf", 0.1556, 0.3151, 0.7595], ["N", 0.5715, 0.4994, 0.7959], ["O", 0.3258, 0.1676, 0.9589], ["Hf", 0.007, 0.3429, 0.9268], ["O", 0.7327, 0.9772, 0.8437], ["O", 0.1604, 0.8252, 0.9613], ["Sc", 0.8801, 0.4, 0.767]]}, "definitions": "The barrier for holes is the channel's valence edge less the insulator's, and that for electrons is the insulator's conduction edge less the channel's. By our own rule, the glass's valence edge passes over one filled level for every 20 anions, which in oxides usually puts it 0.2 to 0.7 eV under the highest, and with nitrogen can put it further. Its conduction edge passes over up to as many empty levels that are spread over fewer than ten atoms.", "run_times": ["r²SCAN and HSE06 on the channel's crystal (4 atoms): 11 s on 16 vCPUs (Intel Xeon).", "melt, quench and vibrations of the glass with PET-MAD, 6 runs (106 atoms): 1,974 to 2,204 s each on 4 vCPUs (AMD EPYC).", "r²SCAN relaxation of the glass in the DFT code, 6 runs (106 atoms): 288 to 618 s each on 16 vCPUs (Intel Xeon).", "levels of the glass in the DFT code, once with HSE06 and twice with dielectric-dependent PBE0, 6 runs (106 atoms): 526 to 1,512 s each on 16 vCPUs (Intel Xeon).", "melt and quench of the insulator on the channel with PET-MAD, 10 runs (287 atoms): 548 to 1,653 s each on 16 vCPUs (AMD EPYC, Intel Xeon).", "r²SCAN relaxation of the stack in the DFT code, 10 runs (377 atoms): 414 to 1,389 s each on 16 vCPUs (Intel Xeon)."]}